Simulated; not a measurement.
{"formula": "CoF3", "space_group": "P4/mbm", "property": "band gap", "method": {"name": "HSE06, without phonons or spin–orbit coupling", "program": "dft", "known_error": "In our tests on 44 magnetic insulators of 3d metals, HSE06 missed the measured gap, mostly an edge of absorption, by 0.7 eV on average, and was usually too wide."}, "notes": ["Whether the gap is direct is judged in the zone of the magnetic cell, which is twice as large as the crystal's primitive cell and folds its bands.", "Excitations within a partly filled d shell can absorb light far below this gap.", "The remaining notes are on the crystal's structure and ground state.", "r²SCAN+U can choose the wrong magnetic order, or give one to a crystal that really has none."], "structure": {"cell": {"a": 5.371, "c": 3.83}, "sites": [["Co", "2c", 0, 0.5, 0.5], ["F", "2d", 0, 0.5, 0], ["F", "4h", 0.2424, 0.7424, 0.5]], "relaxed_in": "r²SCAN+U (U = 2.3 eV on Co)", "starting_structure": "a calculated one from the Materials Project"}, "values": {"band_gap_eV": 4.18, "gap_type": "direct", "least_direct_gap_eV": 4.18, "sizes_of_the_largest_moments_within_atomic_spheres_μB": {"Co": 3.17}}, "measured": ["Measured on CoF3 (rhombohedral VF3 type, R-3c): ordered moment 4.4 μB (for Co, neutron diffraction).", "Measured on CoF3 (R-3c): ordered moment 4.4 μB (for Co, 4.2 K)."], "ground_state": {"method": "r²SCAN+U", "program": "dft", "energy_above_hull_meV_per_atom": 18, "band_gap_eV": 2.53, "magnetic_order": "antiferromagnetic"}, "notes_on_the_results": {"notes": ["The remaining notes are on the crystal's structure and ground state.", "The crystal lies 18 meV per atom above another structure of this formula, in space group C2/c."]}, "run_times": {"this_property": ["HSE06 single point (16 atoms, 32 k-points, spin-polarised): 19 s on 16 vCPUs (AMD EPYC)."]}}